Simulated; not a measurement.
{"formula": "BaPdPtAl2", "space_group": "P4/nmm", "property": "relaxed structure and formation energy", "method": {"name": "r²SCAN", "program": "dft", "known_error": "On alloys and other crystals with few anions or none in our tests, it missed measured formation enthalpies by 0.05 eV per atom and volumes by 1.5% on average. Its competing phases and elements may have used any of our builds. Put on one zero, their energies agreed within 0.13 meV per atom in nine of ten, but about one magnetic run in fifty ended in another state."}, "notes": ["A learned potential took the relaxation's first steps, and DFT finished it. No distortion of lower symmetry was looked for, except any that an order of spins or orbitals brings, so the crystal may be unstable against one.", "The values with spin–orbit coupling rest on a further run, with no atom moved. All the others leave it out.", "The hull is built from a list of measured and predicted phases of these elements, in the same method. Most of those were relaxed by a learned potential and then loosely by DFT, which in a few left the potential's cell as it was.", "In our tests the cohesive energies of 22 transition metals missed by 0.4 eV per atom on average, and a compound carries its elements' errors in proportion.", "The states at the Fermi level are averaged over about 0.1 eV.", "A label such as Al1 counts that element's sites, in the structure's order.", "The formation energy is relative to bcc Ba, fcc Pd (ferromagnetic in r²SCAN, unlike the real metal; the moments lower that metal by about 10 meV per Pd atom), fcc Pt and fcc Al.", "Our list of phases has no other structure of this formula, so none was compared."], "values": {"formation_energy_eV_per_atom": -0.851, "energy_above_hull_meV_per_atom": 71, "cohesive_energy_eV_per_atom": 4.65, "band_gap_eV": 0.0, "states_at_fermi_level_per_eV_per_atom": 0.56, "unenhanced_sommerfeld_coefficient_mJ_per_K2_per_mol_of_atoms": 1.32, "density_g_per_cm3": 7.75, "volume_Å3_per_atom": 21.1, "magnetic_order": "none", "formation_energy_with_spin_orbit_eV_per_atom": -0.841, "band_gap_with_spin_orbit_eV": 0.0, "states_at_fermi_level_with_spin_orbit_per_eV_per_atom": 0.56, "dimensions_of_bonding": 3, "is_polar": false, "nearest_neighbours_Å": {"Pd–Al": 2.55, "Pt–Al": 2.6, "Ba–Pd": 3.39}, "neighbours": {"Ba": "4 Pd at 3.39 Å, 9 Al (4 at 3.46, 4 at 3.48 and 1 at 3.71 Å) and 4 Pt at 3.47 Å", "Pd": "4 Al at 2.55 Å, 4 Pd at 3.20 Å and 4 Ba at 3.39 Å", "Pt": "5 Al (4 at 2.60 and 1 at 2.70 Å) and 4 Ba at 3.47 Å", "Al1": "4 Pt at 2.60 Å, 4 Al at 3.20 Å and 4 Ba at 3.48 Å", "Al2": "4 Pd at 2.55 Å, 1 Pt at 2.70 Å and 5 Ba (4 at 3.46 and 1 at 3.71 Å)"}, "lowest_mixture_of_other_formulas": [{"formula": "BaPtAl", "space_group": "P2_13", "share_of_atoms": 0.6, "formation_energy_eV_per_atom": -0.92, "structure_is_by_analogy": true}, {"formula": "PdAl", "space_group": "P2_13", "share_of_atoms": 0.4, "formation_energy_eV_per_atom": -0.926, "structure_is_from": "the Materials Project"}], "energy_above_that_mixture_meV_per_atom": 71}, "structure": {"origin_choice": 2, "cell": {"a": 4.519, "c": 10.334}, "sites": [["Ba", "2c", 0.25, 0.25, 0.2441], ["Pd", "2a", 0.75, 0.25, 0], ["Pt", "2c", 0.25, 0.25, 0.6245], ["Al", "2b", 0.75, 0.25, 0.5], ["Al", "2c", 0.25, 0.25, 0.8854]], "relaxed_in": "r²SCAN", "before_relaxation": {"source": "a calculated one from the Open Quantum Materials Database", "space_group": "P4/nmm", "origin_choice": 2, "cell": {"a": 4.539, "c": 10.401}, "sites": [["Ba", "2c", 0.25, 0.25, 0.2453], ["Pd", "2a", 0.75, 0.25, 0], ["Pt", "2c", 0.25, 0.25, 0.6243], ["Al", "2b", 0.75, 0.25, 0.5], ["Al", "2c", 0.25, 0.25, 0.8836]]}}, "notes_on_the_results": {"notes": ["No lower state came from starting with parallel spins."]}, "run_times": {"relaxation_and_ground_state": ["The learned potential PET-MAD, first guess at the structure, which DFT may not use (10 atoms): 12 s on 4 vCPUs (AMD EPYC).", "r²SCAN single point, 5 runs (10 atoms): from 12 s (144 k-points, light settings) to 27 s (432 k-points) on 4 vCPUs (Intel Xeon), summing to 1.7 min.", "r²SCAN relaxation, 2 runs (10 atoms, 5 steps): 6 s (192 k-points) and 15 s (432 k-points) on 16 vCPUs (AMD EPYC).", "r²SCAN single point with band energies (10 atoms, 216 k-points, bands at 121 k-points): 17 s on 16 vCPUs (Intel Xeon).", "r²SCAN single point with density of states (10 atoms, 147 k-points, 1,176-point k-mesh for the density of states): 6 s on 16 vCPUs (AMD EPYC).", "r²SCAN+SOC single point with density of states (10 atoms, 147 k-points, 1,176-point k-mesh for the density of states): 29 s on 16 vCPUs (AMD EPYC).", "Together these used 27 vCPU-minutes."]}}